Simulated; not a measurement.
{"formula": "AgV2Br6", "space_group": "P-31m", "property": "electric field gradients and quadrupole couplings", "method": {"name": "r²SCAN+U+rVV10 (U = 1 eV on V)", "program": "dft", "known_error": "In our tests on 74 crystals, none a known magnet or with a U, 83 quadrupole couplings lay typically 10% from the measured ones, but small ones can be far off, and in four salts with nearly degenerate d orbitals Fe's Mössbauer splittings were mostly 1.6 to 3 times too large."}, "notes": ["The gradients are for atoms at rest. Vzz is the tensor's principal value of largest size. A coupling is the size of eQVzz/h, for the isotope's tabulated quadrupole moment Q (Stone, IAEA, INDC(NDS)-0833, 2021).", "The gradients are those of the magnetic state, whose order, uneven filling of the orbitals or slight distortion can give a site a gradient or an asymmetry that the structure's symmetry forbids. Where it makes a site's atoms differ, the largest is given. An NQR line leaves out the hyperfine field of that order, which would split it.", "The remaining notes are on the crystal's structure and ground state.", "r²SCAN+U+rVV10 can choose the wrong magnetic order, or give one to a crystal that really has none."], "caution": "Some of these results are doubtful; see the notes after them.", "structure": {"cell": {"a": 6.578, "c": 6.186}, "sites": [["Ag", "1a", 0, 0, 0], ["V", "2d", "1/3", "2/3", 0.5], ["Br", "6k", 0.3563, 0, 0.2612]], "relaxed_in": "r²SCAN+U+rVV10 (U = 1 eV on V)", "starting_structure": "a calculated one from the Alexandria database"}, "values": {"sites": {"Ag": {"Vzz_1e21_V_per_m2": -1.17, "asymmetry": 0.04}, "V": {"Vzz_1e21_V_per_m2": 3.15, "asymmetry": 0.65, "isotope": "51V", "quadrupole_coupling_size_MHz": 3.95, "highest_NQR_line_MHz": 0.81}, "Br": {"Vzz_1e21_V_per_m2": -20.1, "asymmetry": 0.26, "isotope": "79Br", "quadrupole_coupling_size_MHz": 150, "highest_NQR_line_MHz": 76.0}}}, "ground_state": {"method": "r²SCAN+U+rVV10", "program": "dft", "energy_above_hull_meV_per_atom": 27, "magnetic_order": "ferromagnetic"}, "notes_on_the_results": {"notes": ["By Löwdin's projections, Br's p orbital along the axis of Vzz holds 1.93 electrons, and the two across it 1.77 each on average. These counts move charge from anions to cations, so they compare only between sites with like neighbours, and to about 0.03 electron. In our tests an imbalance of under 0.2 electron followed the gradient poorly.", "At Ag and V, a coarser mesh of k-points may change the gradient by up to a quarter, or by 0.04 × 10²¹ V/m² where it is small.", "The remaining notes are on the crystal's structure and ground state.", "In its magnetic order, a distortion strains the crystal by up to 0.4% and shifts atoms by up to 0.02 Å, which is averaged out in the structure that is given.", "The electrons with a U may settle in several states, and this is the lowest that a search found in this cell.", "The crystal comes out as a metal with its U, which suits insulators: a U favours moments, and an order of charges or orbitals that would open a gap can be missed."]}, "run_times": {"this_property": ["r²SCAN+U+rVV10 single point with electric field gradients, 2 runs (9 atoms, spin-polarised): 86 s (900 k-points) and 3.0 min (1,792 k-points) on 16 vCPUs (Intel Xeon).", "r²SCAN+U+rVV10 single point (9 atoms, 480 k-points, spin-polarised): 69 s on 16 vCPUs (Intel Xeon).", "Together these used 90 vCPU-minutes."]}}